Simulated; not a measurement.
{"formula": "RbSrH2F", "space_group": "P4/mmm", "property": "refractive index and optical absorption", "method": {"name": "r²SCAN by independent particles, moved to HSE06's gap, without excitons, local fields, phonons or spin–orbit coupling", "program": "dft", "known_error": "In our tests on 54 crystals with direct gaps over 1.2 eV, it missed the refractive index measured below the gap by 3% on average, while Abbe numbers were about a quarter too high, and absorption near the edge was often only half the measured."}, "notes": ["The onsets share the error of HSE06's gap. In our tests on 150 semiconductors to which it gave 1 to 4 eV, HSE06 missed the measured gap by 0.3 eV on average, and was up to about 1 eV too narrow in ionic ones.", "The remaining notes are on the crystal's structure and ground state.", "The gap in r²SCAN is typically 20 to 30% too narrow, by our tests."], "structure": {"cell": {"a": 4.792, "c": 4.722}, "sites": [["Rb", "1a", 0, 0, 0], ["Sr", "1d", 0.5, 0.5, 0.5], ["H", "2e", 0, 0.5, 0.5], ["F", "1c", 0.5, 0.5, 0]], "relaxed_in": "r²SCAN", "starting_structure": "a calculated one from the Alexandria database"}, "values": {"refractive_index_at_long_wavelengths": 1.58, "electronic_permittivity": 2.49, "refractive_index_at_589_nm": 1.61, "refractive_index_at_589_nm_by_polarisation": {"across c": 1.62, "along c": 1.6}, "birefringence_at_long_wavelengths": 0.015, "birefringence_at_589_nm": 0.02, "abbe_number": 23, "onset_of_direct_absorption_at_1_per_μm_eV": 3.76, "onset_above_band_gap_eV": 0.03, "onset_of_direct_absorption_at_10_per_μm_eV": 5.19, "direct_absorption_at_589_nm_per_μm": 0, "efficiency_of_an_ideal_solar_cell_0.5_μm_thick_by_direct_absorption_percent": 0.4}, "ground_state": {"method": "r²SCAN", "program": "dft", "energy_above_hull_meV_per_atom": 70, "magnetic_order": "none"}, "notes_on_the_results": {"notes": ["Every transition is moved up by 0.59 eV, which makes the least direct gap 3.73 eV, as in HSE06. That is also its band gap.", "The transition across r²SCAN's least direct gap, at M, is allowed: its Kane energy 2|p|²/m is 2.10 eV, as a mean over polarisations (3.1 across c and 0.00 along c). That is summed over the 2 transitions within about 0.03 eV of the lowest.", "Some polarisation reaches 1 per μm at 3.74 eV, and at 4.73 eV all of them do, a spread of 0.98 eV. By axis, it is first reached at 3.74 eV across c and 4.73 eV along c.", "Up to 11 eV, the mean ε₂, smoothed by 0.1 eV, has 6 peaks, of which the lowest in energy and the most prominent are 1.3 at 5.5 eV, 3.2 at 7.6 eV, 2.4 at 8.5 eV and 1.7 at 9.7 eV."]}, "run_times": {"this_property": ["HSE06 single point with band energies (5 atoms, 54 k-points, bands at 3 k-points): 7 s on 16 vCPUs (Intel Xeon).", "r²SCAN single point with independent-particle optics (5 atoms, 150 k-points, 75-point k-mesh for the optics, 41 bands, k·p interpolation between the k-points): 22 s on 4 vCPUs (Intel Xeon).", "r²SCAN single point with independent-particle optics (5 atoms, 150 k-points, 1 k-point for the optics, 16 empty bands): 6 s on 4 vCPUs (Intel Xeon).", "Together these used 3.7 vCPU-minutes."]}}